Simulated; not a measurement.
{"formula": "LiBaPO4", "space_group": "P6_3", "property": "refractive index and optical absorption", "method": {"name": "r²SCAN by independent particles, moved to HSE06's gap, without excitons, local fields, phonons or spin–orbit coupling", "program": "dft", "known_error": "In our tests on 54 crystals with direct gaps over 1.2 eV, it missed the refractive index measured below the gap by 3% on average, while Abbe numbers were about a quarter too high, and absorption near the edge was often only half the measured."}, "notes": ["The onsets share the error of HSE06's gap. In our tests on 19 crystals other than halides to which it gave over 6 eV, HSE06 missed the measured gap, mostly an edge of absorption, by 0.65 eV on average, and was usually too narrow.", "Coordinates of k are in the reciprocal axes of the conventional cell.", "The remaining notes are on the crystal's structure and ground state.", "The gap in r²SCAN is typically 20 to 30% too narrow, by our tests."], "structure": {"cell": {"a": 5.114, "c": 8.702}, "sites": [["Li", "2b", "1/3", "2/3", 0], ["Ba", "2a", 0, 0, 0.192], ["P", "2b", "1/3", "2/3", 0.3955], ["O", "2b", "1/3", "2/3", 0.2175], ["O", "6c", 0.0518, 0.3756, 0.4503]], "relaxed_in": "r²SCAN", "starting_structure": "a calculated one, made by putting other elements into a structure from the Materials Project or the Crystallography Open Database and relaxing it with the learned potential PET-OMat"}, "values": {"refractive_index_at_long_wavelengths": 1.63, "electronic_permittivity": 2.67, "refractive_index_at_589_nm": 1.65, "refractive_index_at_589_nm_by_polarisation": {"across c": 1.64, "along c": 1.65}, "birefringence_at_long_wavelengths": 0.01, "birefringence_at_589_nm": 0.011, "abbe_number": 70, "onset_of_direct_absorption_at_1_per_μm_eV": 7.24, "onset_above_band_gap_eV": 0.78, "onset_of_direct_absorption_at_10_per_μm_eV": 7.75, "direct_absorption_at_589_nm_per_μm": 0, "efficiency_of_an_ideal_solar_cell_0.5_μm_thick_by_direct_absorption_percent": 0.0}, "ground_state": {"method": "r²SCAN", "program": "dft", "energy_above_hull_meV_per_atom": 8, "magnetic_order": "none"}, "notes_on_the_results": {"notes": ["Every transition is moved up by 1.15 eV, which makes the least direct gap 6.63 eV, as in HSE06. The band gap in HSE06 is 6.47 eV, and without phonons nothing is absorbed between the two.", "The transition across r²SCAN's least direct gap, at a point near k = (0, 0, 0.07), is weak: its Kane energy 2|p|²/m is 0.03 eV, as a mean over polarisations (0.05 across c and 0.00 along c). The first transition at that point whose mean Kane energy is 1 eV or more lies 1.13 eV higher.", "Direct absorption that is under 1 per μm, but can still matter in a thick piece, begins at the least direct gap of 6.63 eV.", "Some polarisation reaches 1 per μm at 7.24 eV, and at 7.41 eV all of them do, a spread of 0.17 eV. By axis, it is first reached at 7.24 eV across c and 7.41 eV along c.", "Up to 14 eV, the mean ε₂, smoothed by 0.1 eV, has 5 peaks, of which the lowest in energy and the most prominent are 0.65 at 7.9 eV, 3.6 at 11.2 eV, 2.8 at 12.0 eV and 2.7 at 13.4 eV."]}, "run_times": {"this_property": ["HSE06 single point with band energies (14 atoms, 48 k-points, bands at 5 k-points): 30 s on 16 vCPUs (Intel Xeon).", "r²SCAN single point with independent-particle optics (14 atoms, 144 k-points, 95 bands, k·p interpolation between the k-points): 1.8 min on 4 vCPUs (Intel Xeon).", "r²SCAN single point with independent-particle optics (14 atoms, 144 k-points, 1 k-point for the optics, 37 empty bands): 53 s on 4 vCPUs (Intel Xeon).", "Together these used 19 vCPU-minutes."]}}